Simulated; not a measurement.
{"formula": "La2PdZn5", "space_group": "Cmcm", "property": "optical response and colour of a metal", "method": {"name": "r²SCAN", "program": "dft", "known_error": "In our tests on 21 metals, its reflectance near 633 nm missed the measured one by 4 percentage points in the median, but by 19 to 28 in copper, TiN and AuAl₂, and in an earlier test by 38 in VN."}, "notes": ["The spectrum is that of independent particles, without local fields or spin–orbit coupling. The free electrons' damping isn't calculated, but taken as 0.1 eV. The transitions between bands are smeared by 0.1 eV, and their lifetimes, which would smooth peaks and dips, are left out.", "A reflectance is a flat surface's at normal incidence, and the colour is that of its mirror reflection in daylight. They and ε are means over polarisations. The film is free-standing and has that mean ε, and the sunlight is AM1.5G. The sphere is far smaller than the wavelength, and a value for a range is a mean over photon energy.", "r²SCAN misplaces the f levels of La, so the transitions from or to them are unreliable.", "The lowest plasmon is taken as the first energy at which ε₁ rises through zero with an ε₂ under 2, or under 5 if that zero is sharp. The strongest peak of energy loss can lie far higher. Over 8 eV ε₁ often grazes zero, so the plasmon can be many eV wide, and another zero could have counted. Its energy hasn't been tested against measurement."], "values": {"unscreened_plasma_energy_of_free_electrons_eV": 2.95, "least_unscreened_plasma_energy_over_polarisations_eV": 2.3, "polarisation_of_plasmon_and_onset": "along a", "lowest_plasmon_eV": 12.17, "interband_onset_eV": null, "reflectance_percent": {"450 nm": 53, "550 nm": 60, "633 nm": 65, "650 nm": 66}, "permittivity_at_633_nm": {"ε1": -9.7, "ε2": 16}, "interband_ε2": {"0.5 eV": 101, "0.75 eV": 74, "1 eV": 53, "1.25 eV": 40, "1.5 eV": 28, "2 eV": 15, "3 eV": 10, "5 eV": 7.6}, "plasmonic_quality_−ε1/ε2_at_633_nm": 0.61, "colour_CIELAB": {"L*": 82, "a*": 1, "b*": 7, "C*": 7}, "sunlight_absorbed_by_an_opaque_piece_percent": 33, "daylight_through_a_10_nm_film_percent": 29, "width_of_hyperbolic_range_eV": 0.0, "absorption_of_a_small_sphere_in_water_um2_per_um3": {"400 to 700 nm": 21, "700 to 1350 nm": 3.8}, "mean_interband_ε2_from_800_to_2500_nm": 56}, "structure": {"cell": {"a": 4.346, "b": 16.514, "c": 9.073}, "sites": [["La", "4a", 0, 0, 0], ["La", "4c", 0, 0.1942, 0.25], ["Pd", "4c", 0, 0.5552, 0.25], ["Zn", "4c", 0, 0.3991, 0.25], ["Zn", "8f", 0, 0.1862, 0.6119], ["Zn", "8f", 0, 0.3458, 0.5153]], "relaxed_in": "r²SCAN", "starting_structure": "a calculated one from the Alexandria database"}, "ground_state": {"method": "r²SCAN", "program": "dft", "energy_above_hull_meV_per_atom": 29, "magnetic_order": "none"}, "notes_on_the_results": {"notes": ["The free electrons' plasma energy is 2.95 eV (3.8 along a, 2.3 along b and 2.6 along c). The plasmon is given for light polarised along a, where the crystal conducts best. That polarisation's ε₁ first rises through zero at 3.55 eV, but with an ε₂ of 8.3 that is too damped to count as a plasmon. The lowest zero that is sharp, or has little loss, is the plasmon at 12.17 eV.", "For light polarised along a, the ε₂ of the transitions between bands is already over 1 at 0.3 eV, the lowest energy that is looked at, so no onset is given. A clear window, in which it stays under 1 just above the plasmon, is looked for only where the plasmon lies under 5 eV.", "At 633 nm, depending on the polarisation, it reflects 66% along a, 65% along b and 63% along c, a contrast of 3 points.", "The absorption of a small sphere of it in water has no strong, clear peak between 0.5 and 5 eV, but rises to 71 μm² per μm³ by 5 eV. The sphere's plasmon needs ε₁ near −3.5 and a small ε₂.", "From 0.3 eV, the lowest energy that is looked at, to 0.59 eV, ε₁ is negative for one polarisation and positive for another, and that is the widest of several such stretches. But to count as hyperbolic it has to be larger in size than ε₂ in both, and no such range is 0.05 eV wide. Within that stretch it comes nearest at 0.30 eV, where ε is −119 + 210i along a, 18 + 183i along b and −13 + 242i along c."]}, "run_times": {"this_property": ["r²SCAN single point with independent-particle optics (16 atoms, 192 k-points, 96-point k-mesh for the optics, 254 bands, k·p interpolation between the k-points): 75 s on 16 vCPUs (AMD EPYC)."]}}